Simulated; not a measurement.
{"formula": "Hf3TaRh2", "space_group": "P4/mmm", "property": "orbital make-up of the electronic states", "method": {"name": "r²SCAN, with Löwdin's projections of the states", "program": "our DFT code", "known_error": "In our tests on 61 crystals, our DFT code and VASP agreed within 0.05 eV on a centre and 1 point on a share nine times in ten, but another choice of orbitals often changes a share by 10 to 60% of itself, and typically moves a centre by 0.1 eV, or by 0.3 for an early metal's d and 0.7 for a metal's p."}, "notes": ["Our DFT code projects the states on free atoms' orbitals, made orthogonal by Löwdin's method, and our own script averages over energy, so counts and shares are approximate.", "A shell's centre is the mean energy of the middle 80% of its filled states, over all its element's atoms, and its marks are the means around their 10% and 90% points. Its count includes its share of the bonds, so a formally empty shell has one too.", "Energies are from the Fermi level, and states are counted down to −12 eV, or −17 for Hf 5d and Ta 5d. A shell may have gaps between its marks, so its centre is a mean and needn't be a level. Weight in a distant band can pull a mark far out, and the centre too.", "Densities of states are of both spins, and are converged to about 5%, except beside narrow peaks and in dips. Those at the Fermi level are averaged over about 0.1 eV, so beside a steep edge they take in its tail.", "The rest of the states lies in shells that aren't named, such as most elements' outer s, or in no orbital, as between the atoms. Most metals' empty p shells aren't projected on, so their neighbours' counts and shares take in part of that weight.", "These states are calculated without spin–orbit coupling, which would split Hf 5d and Ta 5d."], "values": {"filled_shells": {"Hf 5d": {"electrons_per_atom": 2.9, "centre_eV": -2.61, "lower_mark_eV": -4.8, "upper_mark_eV": -0.5}, "Ta 5d": {"electrons_per_atom": 4.0, "centre_eV": -1.7, "lower_mark_eV": -3.7, "upper_mark_eV": -0.4}, "Rh 4d": {"electrons_per_atom": 8.3, "centre_eV": -3.35, "lower_mark_eV": -4.7, "upper_mark_eV": -1.8}}, "states_at_the_fermi_level_per_eV_per_atom": 0.57, "mean_states_per_eV_per_atom_in_ranges_from_the_fermi_level": {"−1.5 to 0 eV": 0.74, "−0.3 to 0 eV": 0.56, "0 to 0.3 eV": 0.7, "0 to 1.5 eV": 0.95}, "shares_at_the_fermi_level_percent": {"Hf 5d": 40, "Ta 5d": 22, "Rh 4d": 21, "the rest": 17}, "states_at_the_fermi_level_per_eV_per_atom_of_its_element": {"Hf 5d": 0.46, "Ta 5d": 0.75, "Rh 4d": 0.36}}, "structure": {"cell": {"a": 3.273, "c": 10.097}, "sites": [["Hf", "1a", 0, 0, 0], ["Hf", "2g", 0, 0, 0.3202], ["Ta", "1d", 0.5, 0.5, 0.5], ["Rh", "2h", 0.5, 0.5, 0.1532]], "relaxed_in": "r²SCAN", "starting_structure": "a calculated one from the Alexandria database"}, "ground_state": {"method": "r²SCAN", "program": "our DFT code", "energy_above_hull_meV_per_atom": 30, "magnetic_order": "none"}, "notes_on_the_results": {"notes": ["Within 1.5 eV of the Fermi level the density of states, per eV and atom and averaged over about 0.1 eV, is highest (1.24) at +1.35 eV. Within 1.5 eV of the Fermi level it is lowest (0.56) at −0.15 eV."]}, "run_times": {"this_property": ["Our DFT code, r²SCAN single point with density of states (6 atoms, 484 k-points, 2,800-point k-mesh for the density of states): 45 s on 4 vCPUs (AMD EPYC)."]}}